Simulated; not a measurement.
{"formula": "WMoS4", "space_group": "P-6m2", "property": "vacancy", "of": {"defect": "S vacancy", "site": ["S", "2g", 0, 0, 0.3751], "charge": 0}, "method": {"name": "r²SCAN+rVV10 supercell, relaxed in a fixed cell", "program": "dft", "known_error": "In 25 pure metals the vacancy's energy was 0.3 eV from the measured one on average and up to 1.1 eV off, and five vacancies other than O's in compounds with a gap were 0.2 to 1.1 eV too low; no alloy or metallic compound was checked, and of magnetic compounds only two oxides, whose O vacancies were 0.3 and 0.9 eV too high."}, "notes": ["It is in a supercell of 72 atoms that repeats every 11.0 Å.", "In the compound the chemical potential of S is at most its element's, and wherever it is lower, the vacancy costs less by as much.", "Only the neutral defect was calculated, though in a crystal with a gap a charged one may cost less.", "An element's sites are numbered in the order in which the structure lists them.", "The values leave out spin–orbit coupling."], "caution": "The crystal's structure or ground state is in some doubt; see the notes after the results.", "values": {"formation_energy_with_its_atom_put_in_its_element_eV": 3.09, "the_same_with_no_atom_moved_eV": 3.27, "element_as": "orthorhombic S₈ (space group Fddd)", "change_of_net_moment_muB": 0.0}, "structure": {"cell": {"a": 3.171, "c": 12.464}, "sites": [["W", "1a", 0, 0, 0], ["Mo", "1d", "1/3", "2/3", 0.5], ["S", "2g", 0, 0, 0.3751], ["S", "2h", "1/3", "2/3", 0.1253]], "relaxed_in": "r²SCAN+rVV10", "starting_structure": "a calculated one from the Alexandria database"}, "ground_state": {"method": "r²SCAN+rVV10", "program": "dft", "energy_above_hull_meV_per_atom": 0, "magnetic_order": "none"}, "notes_on_the_results": {"notes": ["Of the sites that DFT relaxed, the cheapest is S1.", "Relaxing moves the nearest atoms: 3 Mo by 0.02 Å inwards on average.", "The crystal's gap in r²SCAN+rVV10 is 0.99 eV, and the vacancy leaves 4.0 empty states in it, about 0.6 eV above the valence band. Its filled levels lie in the valence band or near it, so any electrons that it frees lie that low, which doesn't rule out a deep donor.", "A learned potential (PET-OMat) gave DFT its first guesses, and found no other low minimum by pushing the atoms around this vacancy. Also relaxed: another S1, at the same energy (its largest move is S's 0.08 Å); S2, 0.17 eV higher (its largest move is W's 0.08 Å); another S2, 0.17 eV higher (its largest move is W's 0.08 Å).", "The remaining notes are on the crystal's structure and ground state.", "The crystal's relaxation began in space group P3m1 with 6 atoms in the primitive cell, and ended within 0.03 Å of the higher symmetry of space group P-6m2.", "At its size, the gap in r²SCAN+rVV10 is typically 20 to 40% too narrow, by our tests, and can be under half the real one."]}, "run_times": {"this_property": ["The learned potential PET-OMat, relaxations of a supercell with a vacancy (71 atoms, 4 defect positions): 32 s on 16 vCPUs (Intel Xeon).", "r²SCAN+rVV10 relaxation in a fixed cell, 5 runs (12 k-points): from 29 s (71 atoms, 5 steps) to 43 s (71 atoms, 6 steps) on 16 vCPUs (AMD EPYC), summing to 2.9 min.", "r²SCAN+rVV10 single point, 14 runs (71 atoms): from 21 s (12 k-points) to 64 s (12 k-points, spin-polarised) on 16 vCPUs (AMD EPYC), summing to 9.4 min.", "r²SCAN+rVV10 single point (6 atoms, 576 k-points): 9 s on 4 vCPUs (AMD EPYC).", "Together these used 3.4 vCPU-hours.", "Its runs, timed or not, include those on the perfect crystal, but not any shared ones behind its element's energy."]}}